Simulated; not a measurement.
{"formula": "CuNi9O10", "space_group": "P-1", "property": "magnetic ground state among collinear orders", "method": {"name": "r²SCAN+U (U = 2.4 eV on Ni)", "program": "dft", "known_error": "On oxides and halides with a U in our tests, it told rightly whether a magnet has a net moment or is an antiferromagnet in 158 of 184, missed measured ordered moments by 0.3 μB on average, and gave an order to 10 of 11 that really have none. Its competing phases and elements may have used one too. Put on one zero, their energies agreed within 0.13 meV per atom in nine of ten, but about one magnetic run in fifty ended in another state."}, "notes": ["The moments are spins alone, and a site's is that within a sphere whose radius is about 0.4 of its atom's shortest bond.", "A label such as Ni1 counts that element's sites, in the structure's order.", "r²SCAN binds monovalent Cu in oxides too weakly against divalent Cu and the metal, by about 0.1 eV for each Cu atom in our test against measurement. So it makes Cu₂O unstable against CuO and Cu, though the real one is stable."], "caution": "Some of these results are doubtful; see the notes after them.", "structure": {"cell": {"a": 5.111, "b": 5.928, "c": 6.589, "alpha": 102.6, "beta": 97.57, "gamma": 105.79}, "sites": [["Cu", "1a", 0, 0, 0], ["Ni", "1c", 0, 0.5, 0], ["Ni", "2i", 0.2, 0.9004, 0.4004], ["Ni", "2i", 0.2018, 0.4017, 0.3992], ["Ni", "2i", 0.3971, 0.2959, 0.8013], ["Ni", "2i", 0.4002, 0.796, 0.7998], ["O", "2i", 0.0973, 0.4475, 0.6988], ["O", "2i", 0.1001, 0.9492, 0.7015], ["O", "2i", 0.2918, 0.8568, 0.097], ["O", "2i", 0.3158, 0.3713, 0.1069], ["O", "2i", 0.4986, 0.2472, 0.4988]], "relaxed_in": "r²SCAN+U (U = 2.4 eV on Ni)", "starting_structure": "a calculated one from the Materials Project"}, "values": {"magnetic_order": "ferrimagnetic", "kind_of_order_is_decided_in_this_method": false, "net_moment_μB_per_formula_unit": 1.0, "magnetisation_T": 0.064, "site_moments_μB": {"Cu": -0.62, "Ni1": 1.66, "Ni2": 1.65, "Ni3": -1.66, "Ni4": 1.64, "Ni5": -1.66, "O3": -0.04, "O4": 0.04}, "list_of_orders": [{"order": "spins opposed in none of the Ni4–Ni5 pairs at 2.92 Å, all of the Ni3–Ni5 pairs at 2.92 Å, none of the Ni1–Ni3 pairs at 2.94 Å, none of the Cu–Ni2 pairs at 2.95 Å, all of the Ni1–Ni5 pairs at 4.14 Å, all of the Cu–Ni4 pairs at 4.15 Å and all of the Ni3–Ni4 pairs at 4.15 Å", "energy_meV_per_magnetic_atom": -84}, {"order": "the ground state's order (spins opposed in all of the Ni4–Ni5 pairs at 2.92 Å, none of the Ni3–Ni5 pairs at 2.92 Å, all of the Ni1–Ni3 pairs at 2.94 Å, all of the Cu–Ni2 pairs at 2.95 Å, all of the Ni1–Ni5 pairs at 4.14 Å, all of the Cu–Ni4 pairs at 4.15 Å and all of the Ni3–Ni4 pairs at 4.15 Å)", "energy_meV_per_magnetic_atom": -84}, {"order": "spins opposed in half of the Ni4–Ni5 pairs at 2.92 Å, none of the Ni3–Ni5 pairs at 2.92 Å, all of the Ni1–Ni3 pairs at 2.94 Å, all of the Cu–Ni2 pairs at 2.95 Å, all of the Ni1–Ni5 pairs at 4.14 Å, half of the Cu–Ni4 pairs at 4.15 Å and half of the Ni3–Ni4 pairs at 4.15 Å", "energy_meV_per_magnetic_atom": -63}, {"order": "Cu opposed to Ni (spins opposed in none of the Ni4–Ni5 pairs at 2.92 Å, none of the Ni3–Ni5 pairs at 2.92 Å, none of the Ni1–Ni3 pairs at 2.94 Å, all of the Cu–Ni2 pairs at 2.95 Å, none of the Ni1–Ni5 pairs at 4.14 Å, all of the Cu–Ni4 pairs at 4.15 Å and none of the Ni3–Ni4 pairs at 4.15 Å)", "energy_meV_per_magnetic_atom": 0}]}, "ground_state": {"method": "r²SCAN+U", "program": "dft", "energy_above_hull_meV_per_atom": 26}, "notes_on_the_results": {"notes": ["By their coarse meshes of k-points, the list's energies can be several meV off.", "The magnetic order is undecided, since the lowest states are too close to rank with confidence. One of them has opposed spins and no net moment, and the values are for another. Spins are opposed in all of the Ni4–Ni5 pairs at 2.91 Å and in none of the Ni3–Ni5 pairs at 2.93 Å. The pairs that O bridges at over 140° are Cu–O–Ni at 4.14 to 4.26 Å (179 to 180°), all opposed; and Ni–O–Ni at 4.13 to 4.26 Å (173 to 180°), all opposed.", "No state is clearly lower than this one, of those found from 66 collinear starts. The list's distances and energies, per Cu or Ni atom, are from rougher runs with fewer k-points, on the structure relaxed from parallel spins. With the two compared states relaxed and with the full k-points, this state lies 86 meV per Cu or Ni atom below the state that parallel spins led to. Some spins of a parallel start turned over by themselves, so there is no relaxed parallel state to compare with. The gap depends on the order: in r²SCAN+U and on the same k-points, another state, with opposed spins and no net moment, has a gap that is 0.06 eV wider. The list leaves out further states, from −62 up.", "The crystal has moments on Cu, which has no U, and in our tests on such compounds the gap in r²SCAN+U was typically a third of HSE06's."]}}